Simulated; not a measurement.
{"formula": "FrTlI2", "space_group": "R-3m", "property": "electric field gradients and quadrupole couplings", "method": {"name": "r²SCAN+rVV10", "program": "dft", "known_error": "In our tests on 74 crystals, 83 quadrupole couplings of various elements lay typically 10% from the measured ones, and within 25% four times in five, though small ones can be far off."}, "notes": ["The gradients are for atoms at rest. Vzz is the tensor's principal value of largest size. A coupling is the size of eQVzz/h, for the isotope's tabulated quadrupole moment Q (Stone, IAEA, INDC(NDS)-0833, 2021).", "Spin–orbit coupling is left out, which can move the gradients at and beside Tl and I. In our tests it moved some heavy elements' by next to nothing, and Bi's in Bi₂Se₃ by over half.", "We haven't compared a gradient at Fr and Tl with measurement, so the known error doesn't cover it.", "The remaining notes are on the crystal's structure and ground state.", "Nearly all the compounds of Fr from which the hull is built are copies of like elements' compounds, so a missing competing phase is likelier than usual.", "Without spin–orbit coupling, the gap in r²SCAN+rVV10 of a halide of Tl or Pb is typically about 10% too narrow.", "With spin–orbit coupling a gap in r²SCAN+rVV10 is usually too narrow, so it needn't be nearer the real one than the gap without."], "values": {"sites": {"Fr": {"Vzz_1e21_V_per_m2": -9.78, "asymmetry": 0.0}, "Tl": {"Vzz_1e21_V_per_m2": 2.52, "asymmetry": 0.0}, "I": {"Vzz_1e21_V_per_m2": -0.34, "asymmetry": 0.0, "Vzz_axis": "along c", "isotope": "127I", "quadrupole_coupling_size_MHz": 5.62, "highest_NQR_line_MHz": 1.69}}}, "structure": {"cell": {"a": 5.172, "c": 25.951}, "sites": [["Fr", "3a", 0, 0, 0], ["Tl", "3b", 0, 0, 0.5], ["I", "6c", 0, 0, 0.2391]], "relaxed_in": "r²SCAN+rVV10", "starting_structure": "a guess, made by putting other elements into another crystal's structure, with its cell estimated from like compounds, by learned potentials and a fit to DFT's volumes"}, "ground_state": {"method": "r²SCAN+rVV10", "program": "dft", "energy_above_hull_meV_per_atom": 53, "magnetic_order": "none"}, "notes_on_the_results": {"notes": ["By Löwdin's projections, I's p orbital along the axis of Vzz holds 1.84 electrons, and the two across it 1.83 each on average. These counts move charge from anions to cations, so they compare only between sites with like neighbours, and to about 0.03 electron. In our tests an imbalance of under 0.2 electron followed the gradient poorly."]}, "run_times": {"this_property": ["r²SCAN+rVV10 single point with electric field gradients (4 atoms, 196 k-points): 20 s on 4 vCPUs (Intel Xeon).", "r²SCAN+rVV10 single point (4 atoms, 196 k-points): 14 s on 4 vCPUs (Intel Xeon).", "Together these used 2.3 vCPU-minutes."]}}